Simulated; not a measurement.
{"formula": "PbCd(BO3)2", "space_group": "R-3", "property": "refractive index and optical absorption", "method": {"name": "r²SCAN by independent particles, moved to HSE06's gap, without excitons, local fields, phonons or spin–orbit coupling", "program": "dft", "known_error": "In our tests on 54 crystals with direct gaps over 1.2 eV, it missed the refractive index measured below the gap by 3% on average, while Abbe numbers were about a quarter too high, and absorption near the edge was often only half the measured."}, "notes": ["Local fields, which are strong in a molecule or a molecular ion, would lower the index most along its bonds, and can halve the birefringence. If p, d or f levels of Pb form a band edge, spin–orbit coupling mixes them, which can brighten a weak or forbidden transition, though not one that parity forbids, and can shrink the spread between polarisations.", "The onsets share the error of HSE06's gap. In our tests on 31 oxides and halides of Zn, Cd, Ga, In, Ge, Sn or Sb, HSE06's gap was nearly always narrower than the measured one, by 0.55 eV on average.", "The remaining notes are on the crystal's structure and ground state.", "The gap of an oxide of Zn, Cd, In or tetravalent Sn in r²SCAN is often half the real one."], "structure": {"cell": {"a": 4.934, "c": 16.084}, "sites": [["Pb", "3a", 0, 0, 0], ["Cd", "3b", 0, 0, 0.5], ["B", "6c", 0, 0, 0.2554], ["O", "18f", 0.0085, 0.2831, 0.7459]], "relaxed_in": "r²SCAN", "starting_structure": "a calculated one, made by putting other elements into a structure from the Materials Project or the Crystallography Open Database and relaxing it with the learned potential PET-OMat"}, "values": {"refractive_index_at_long_wavelengths": 1.96, "electronic_permittivity": 3.83, "refractive_index_at_589_nm": 2.02, "refractive_index_at_589_nm_by_polarisation": {"across c": 2.07, "along c": 1.91}, "birefringence_at_long_wavelengths": 0.138, "birefringence_at_589_nm": 0.165, "abbe_number": 20, "onset_of_direct_absorption_at_1_per_μm_eV": 3.53, "onset_above_band_gap_eV": 0.71, "onset_of_direct_absorption_at_10_per_μm_eV": 4.14, "direct_absorption_at_589_nm_per_μm": 0, "efficiency_of_an_ideal_solar_cell_0.5_μm_thick_by_direct_absorption_percent": 0.9}, "ground_state": {"method": "r²SCAN", "program": "dft", "energy_above_hull_meV_per_atom": 0, "magnetic_order": "none"}, "notes_on_the_results": {"notes": ["Every transition is moved up by 1.01 eV, which makes the least direct gap 3.38 eV, as in HSE06. The band gap in HSE06 is 2.81 eV, and without phonons nothing is absorbed between the two.", "The transition across r²SCAN's least direct gap, at Γ, is forbidden or nearly so: its Kane energy 2|p|²/m is under 0.01 eV. The first transition at that point whose mean Kane energy is 1 eV or more lies 0.14 eV higher.", "Some polarisation reaches 1 per μm at 3.52 eV, and at 4.09 eV all of them do, a spread of 0.57 eV. By axis, it is first reached at 3.52 eV across c and 4.09 eV along c.", "Up to 10 eV, the mean ε₂, smoothed by 0.1 eV, has peaks of 3.5 at 4.7 eV and 1.8 at 7.8 eV.", "Sunlight (AM1.5G) offers 3.0 mA/cm² above the band gap of 2.81 eV, of which a film 500 nm thick on a mirror, with no reflection at its front, absorbs 0.4 by direct transitions. With only the radiative loss of a perfect absorber with that gap, a film's efficiency would be 0.9%. With so indirect a gap a real film also absorbs with a phonon's help, as silicon does, and could be far more efficient."]}, "run_times": {"this_property": ["HSE06 single point with band energies (10 atoms, 98 k-points, bands at 2 k-points): 15 s on 16 vCPUs (AMD EPYC).", "r²SCAN single point with independent-particle optics (10 atoms, 196 k-points, 65 bands, k·p interpolation between the k-points): 24 s on 4 vCPUs (AMD EPYC).", "r²SCAN single point with independent-particle optics (10 atoms, 196 k-points, 1 k-point for the optics, 15 empty bands): 8 s on 4 vCPUs (AMD EPYC).", "Together these used 6.1 vCPU-minutes."]}}